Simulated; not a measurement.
{"formula": "La4Sn2N", "space_group": "I4/mmm", "property": "optical response and colour of a metal", "method": {"name": "r²SCAN", "program": "dft", "known_error": "In our tests on 21 metals, its reflectance near 633 nm missed the measured one by 4 percentage points in the median, but by 19 to 28 in copper, TiN and AuAl₂, and in an earlier test by 38 in VN."}, "notes": ["The spectrum is that of independent particles, without local fields or spin–orbit coupling. The free electrons' damping isn't calculated, but taken as 0.1 eV. The transitions between bands are smeared by 0.1 eV, and their lifetimes, which would smooth peaks and dips, are left out.", "A reflectance is a flat surface's at normal incidence, and the colour is that of its mirror reflection in daylight. They and ε are means over polarisations. The film is free-standing and has that mean ε, and the sunlight is AM1.5G. The sphere is far smaller than the wavelength, and a value for a range is a mean over photon energy.", "r²SCAN misplaces the f levels of La, so the transitions from or to them are unreliable.", "The lowest plasmon is taken as the first energy at which ε₁ rises through zero with an ε₂ under 2, or under 5 if that zero is sharp. The strongest peak of energy loss can lie far higher. Over 8 eV ε₁ often grazes zero, so the plasmon can be many eV wide, and another zero could have counted. Its energy hasn't been tested against measurement."], "structure": {"cell": {"a": 4.999, "c": 17.006}, "sites": [["La", "4c", 0, 0.5, 0], ["La", "4e", 0, 0, 0.1659], ["Sn", "4e", 0, 0, 0.3601], ["N", "2a", 0, 0, 0]], "relaxed_in": "r²SCAN", "starting_structure": "a calculated one from the Alexandria database"}, "values": {"unscreened_plasma_energy_of_free_electrons_eV": 2.27, "polarisation_of_plasmon_and_onset": "none, as they are those of the mean ε", "lowest_plasmon_eV": 11.59, "interband_onset_eV": null, "reflectance_percent": {"450 nm": 40, "550 nm": 39, "633 nm": 39, "650 nm": 38}, "permittivity_at_633_nm": {"ε1": 5.9, "ε2": 12}, "interband_ε2": {"0.5 eV": 22, "0.75 eV": 16, "1 eV": 16, "1.25 eV": 16, "1.5 eV": 15, "2 eV": 12, "3 eV": 9.6, "5 eV": 8.2}, "colour_CIELAB": {"L*": 69, "a*": 1, "b*": 0, "C*": 1}, "sunlight_absorbed_by_an_opaque_piece_percent": 57, "daylight_through_a_10_nm_film_percent": 37, "width_of_hyperbolic_range_eV": 0.0, "absorption_of_a_small_sphere_in_water_um2_per_um3": {"400 to 700 nm": 17, "700 to 1350 nm": 7.4}, "mean_interband_ε2_from_800_to_2500_nm": 16}, "ground_state": {"method": "r²SCAN", "program": "dft", "energy_above_hull_meV_per_atom": 30, "magnetic_order": "none"}, "notes_on_the_results": {"notes": ["The mean ε₁ first rises through zero at 0.65 eV, but with an ε₂ of 18 that is too damped to count as a plasmon. The lowest zero that is sharp, or has little loss, is the plasmon at 11.59 eV.", "Up to 8 eV, the mean ε₂ of the transitions between bands has local peaks of 11 at 3.7 eV and 3.8 at 7.2 eV. It is already over 1 at 0.3 eV, the lowest energy that is looked at, so no onset is given. A clear window, in which it stays under 1 just above the plasmon, is looked for only where the plasmon lies under 5 eV.", "The absorption of a small sphere of it in water has no strong, clear peak between 0.5 and 5 eV, but rises to 52 μm² per μm³ by 5 eV. The sphere's plasmon needs ε₁ near −3.5 and a small ε₂.", "From 4.93 eV to 5.62 eV, ε₁ is negative for one polarisation and positive for another, and that is the widest of several such stretches. But to count as hyperbolic it has to be larger in size than ε₂ in both, and no such range is 0.05 eV wide. Within that stretch it comes nearest at 5.12 eV, where ε is −1.5 + 7.8i across c and 2.1 + 8.6i along c."]}, "run_times": {"this_property": ["r²SCAN single point with independent-particle optics (7 atoms, 288 k-points, 144-point k-mesh for the optics, 147 bands, k·p interpolation between the k-points): 69 s on 4 vCPUs (AMD EPYC)."]}}